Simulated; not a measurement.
{"formula": "TaCoRuSn", "space_group": "F-43m", "property": "orbital make-up of the electronic states", "method": {"name": "r²SCAN, with Löwdin's projections of the states", "program": "our DFT code", "known_error": "In our tests on 61 crystals, our DFT code and VASP agreed within 0.05 eV on a centre and 1 point on a share nine times in ten, but another choice of orbitals often changes a share by 10 to 60% of itself, and typically moves a centre by 0.1 eV, or by 0.3 for an early metal's d and 0.7 for a metal's p."}, "notes": ["Our DFT code projects the states on free atoms' orbitals, made orthogonal by Löwdin's method, and our own script averages over energy, so counts and shares are approximate.", "A shell's centre is the mean energy of the middle 80% of its filled states, over all its element's atoms, and its marks are the means around their 10% and 90% points. Its count includes its share of the bonds, so a formally empty shell has one too.", "Energies are from the valence-band top, and states are counted down to −12 eV, or −17 for Ta 5d, Sn 5s and Sn 5p. A shell may have gaps between its marks, so its centre is a mean and needn't be a level. Weight in a distant band can pull a mark far out, and the centre too.", "The shares of the highest filled and the lowest empty state are means over any states that are degenerate with them. Those within 0.3 eV can differ, since a flatter band nearby can outweigh that state.", "The rest of the states lies in shells that aren't named, such as most elements' outer s, or in no orbital, as between the atoms. Most metals' empty p shells aren't projected on, so their neighbours' counts and shares take in part of that weight.", "These states are calculated without spin–orbit coupling, which would split Sn 5p and Ta 5d.", "The remaining notes are on the crystal's structure and ground state.", "r²SCAN puts the magnetic metals Cr, Fe and Co too low in energy beside many of their compounds, so one that has been made can seem unstable, most of all where that element is among its competing phases.", "In an intermetallic compound, boride, carbide or silicide of a transition metal, the gap in r²SCAN can be too wide as well as too narrow.", "r²SCAN can choose the wrong magnetic order, or give one to a crystal that really has none."], "structure": {"cell": {"a": 6.274}, "sites": [["Ta", "4a", 0, 0, 0], ["Co", "4c", 0.25, 0.25, 0.25], ["Ru", "4d", 0.75, 0.75, 0.75], ["Sn", "4b", 0.5, 0.5, 0.5]], "relaxed_in": "r²SCAN", "starting_structure": "a calculated one from the Open Quantum Materials Database"}, "values": {"filled_shells": {"Ta 5d": {"electrons_per_atom": 4.0, "centre_eV": -3.03, "lower_mark_eV": -6.0, "upper_mark_eV": -0.8}, "Co 3d": {"electrons_per_atom": 7.8, "centre_eV": -2.45, "lower_mark_eV": -4.2, "upper_mark_eV": -1.0}, "Ru 4d": {"electrons_per_atom": 7.5, "centre_eV": -2.83, "lower_mark_eV": -5.1, "upper_mark_eV": -1.1}, "Sn 5s": {"electrons_per_atom": 1.2, "centre_eV": -9.12, "lower_mark_eV": -10.3, "upper_mark_eV": -4.8}, "Sn 5p": {"electrons_per_atom": 3.0, "centre_eV": -4.35, "lower_mark_eV": -6.5, "upper_mark_eV": -1.3}}, "shares_within_0.3_eV_of_the_valence_band_top_percent": {"Ta 5d": 42, "Co 3d": 23, "Ru 4d": 19, "Sn 5p": 12, "the rest": 4}, "shares_within_0.3_eV_of_the_conduction_band_bottom_percent": {"Ta 5d": 50, "Ru 4d": 36, "Sn 5p": 5, "Sn 5s": 1, "the rest": 9}, "shares_of_the_highest_filled_state_percent": {"Ta 5d": 57, "Co 3d": 30, "Sn 5p": 8, "Ru 4d": 1, "the rest": 4}, "shares_of_the_lowest_empty_state_percent": {"Ta 5d": 98, "the rest": 2}, "other_spins_edge_below_the_valence_band_top_eV": 0.26, "other_spins_edge_above_the_conduction_band_bottom_eV": 0.09, "top_and_bottom_have_opposite_spins": false}, "ground_state": {"method": "r²SCAN", "program": "our DFT code", "energy_above_hull_meV_per_atom": 22, "magnetic_order": "ferromagnetic"}, "run_times": {"this_property": ["Our DFT code, r²SCAN single point with density of states (4 atoms, 8×8×8 k-mesh, 15×15×15 k-mesh for the density of states, spin-polarised): 28 s on 4 vCPUs (AMD EPYC)."]}}